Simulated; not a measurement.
{"defect": "a vacancy of O", "place": "5.1 Å into the amorphous Al₂O₃ from interface 2, orthorhombic HfO₂(100) over amorphous Al₂O₃", "stack": "orthorhombic HfO₂(100) on amorphous Al₂O₃", "series": ["the O vacancy in a stack of orthorhombic HfO₂(100) on amorphous Al₂O₃, by its depth at interface 2, orthorhombic HfO₂(100) over amorphous Al₂O₃"], "model": "The clean cell has 285 atoms and is 11.3 × 11.3 Å in the plane. It repeats 13 Å of orthorhombic HfO₂ and 11 Å of amorphous Al₂O₃, with no vacuum. The periodic stack has 13 Å of orthorhombic HfO₂(100), at its own lattice, and 11 Å of amorphous Al₂O₃, with two abrupt interfaces and no hydrogen. The crystal's longest axis is normal to the interfaces, so it is polarised along them, and not across them. The glass was melted and quenched between the crystal's faces, with springs to keep the crystal whole, on the learned potential NEP89, and then annealed on the learned potential PET-MAD, while a restraint kept the layers from polarising along the normal. This one was chosen from 8 that r²SCAN relaxed, by their energies, gaps, built-in fields and odd coordinations. r²SCAN aged it by keeping whichever of 280 local disturbances lowered it, and relaxed its atoms and its period. It is one model of many possible local structures.", "method": "Plane-wave PAW DFT in our DFT code, with waves that fade out about a cutoff of 510 eV and end at 561, the one k-point (¼, ¼, ¼) and 0.01 eV of Gaussian smearing. The meta-GGA r²SCAN and the screened hybrid HSE06 each relaxed all the atoms, at a fixed lattice. The learned potential PET-MAD, which knows no charge, relaxed 50 starts near this site and proposed 16 forms. Rough neutral single points, and then the relaxed states' orbitals, suggested which charges could be stable with the Fermi level between about 0.1 and 6.0 eV on HSE06's scale below. No charge past ±4 was tried, nor past ±2 in a cell that differs from the clean one only by an O atom or an added H. r²SCAN relaxed the likeliest forms, and some that were built by rule, with the charge +2, +1 or 0. In each charge that it held, it also relaxed any new form among the lowest two that another learned potential found from those forms and 32 or more distortions. That search had two rounds, whose starts and forms are counted together, repeats included. The second had more and other distortions, and handed up to twice as many forms to r²SCAN. HSE06 relaxed the lowest of them and further starts, with the charge +2, +1 or 0. Each charge's lowest state was then solved again, in every functional, with a free spin and a search for lower electronic states. A charge counts only if it stays at the defect. Its periodic images are removed by this study's own solution of Komsa and Pasquarello's model, with a Gaussian charge and a fitted dipole between layers of calculated permittivity, lined up at the far atoms. As a check, HSE06 relaxed each state again in a cell of twice the area, without that search. A layer's band edges are calculated apart, in the same functional on a k-mesh, and lined up by the potential at its inner atoms. They are the bulk material's, and lack a thin layer's confinement, though a monolayer's are those of the lone sheet. A crystal's have r²SCAN's shift from spin–orbit coupling, which nothing else has, and a glass's lie in the tails of its bands. No energy has vibrations or temperature.", "known_errors": "Against 10 measured levels of dangling bonds at Si and SiC under SiO₂, HSE06 was 0.58 eV off on average (28% of the gap). That failed our check, as it did no better between like cases than predicting no change. On Si its +1/0 levels were on average 0.31 eV too low (28%), and its 0/−1 levels 0.13 eV too high (12%). On SiC those of a C adatom over a second-layer C, which may not be the measured centre, were 2.01 eV too high (62%). Against 46 measured levels of main-group defects in bulk crystals, placed in the middle of such stacks' channels, HSE06 gave a value for 43, and was 0.13 eV off on average (7% of the gap). That missed our marks, but beat predicting no change between like cases. Against 24 measured levels of transition metals placed likewise, HSE06 was 0.18 eV off on average (13% of the gap). That passed our check. Against 9 measured levels in insulators, which are less surely assigned, HSE06 gave a value for 7, and was 0.54 eV off on average (8% of the insulator's calculated gap), mostly too low. That missed our marks, but beat predicting no change between like cases. Against 36 measured valence offsets at insulators, HSE06 was 0.73 eV off on average (36% of their size), mostly too low. That missed our marks, but beat predicting no change between like cases. HSE06's isotropic hyperfine couplings were a median of 22% from 9 measured ones. That missed our marks, but beat predicting no change between like cases. This stack's HSE06 barrier for electrons from orthorhombic HfO₂ into amorphous Al₂O₃, as a mean over its interfaces, is 0.45 eV (164%) under the difference of their measured barriers on Si, and has the opposite sign, so which side's band edge is the higher is probably wrong here. A 4×4 k-mesh moved r²SCAN's formation energies of seven defects by up to 0.03 eV (about 1%) in a stack on Si that is 12 Å wide, and a Si vacancy's by 0.18 eV (about 5%) in one of 11 Å. The search for forms had one round unless the method says two, and it can miss a lower one, above all in a glass. After one round, a harder search put some charge over 0.1 eV lower in r²SCAN in 18 of 70 random defects, by 0.55 eV on average (19% of those formation energies) and up to 1.3. After two, a third round did so in 8 of 50 others, by 0.47 eV on average (23% of those formation energies) and up to 1.0. A state with fewer than two unpaired electrons had our DFT code's light search for lower electronic states, and its standard one lowered none of 180 such states. In 139 defects, VASP's r²SCAN levels on the same structures differed by 0.02 eV on average (0.8% of the first layer's HSE06 gap).", "notes": ["No vacancy was annealed. An ionic glass can close up around an ionised one, so charge +2 may reach lower forms, which would raise its levels. In two bulk cells of amorphous IGZO, anneals gained 0.5 to 0.9 eV, though much of that may have been the glass's own ageing.", "In HSE06 the valence band of amorphous Al₂O₃ reaches into the gap of orthorhombic HfO₂, to 0.35 eV, so a level or a Fermi level under that lies in that band.", "In HSE06 the conduction band of amorphous Al₂O₃ reaches into the gap of orthorhombic HfO₂, to 5.79 eV, so a level or a Fermi level over that lies in that band."], "conventions": "Edges, levels and orbitals count from each functional's own valence edge of orthorhombic HfO₂, where that layer comes nearest to the defect. A formation energy has the Fermi level there, and exchanges atoms with O₂ molecules. Atoms keep their numbers in the clean stack. The near atoms' places count from the defect's centre, with z across the layers. Each is at its periodic image nearest that, so a bond may cross the cell's edge. An IAO charge is an atom's charge in our DFT code's intrinsic atomic orbitals. A distortion includes any shift of whole layers against each other, which so small a cell can exaggerate.", "the_site_in_the_clean_stack_in_HSE06": {"atoms": [{"atom": "O226", "bonds_angstrom": ["Al 1.739", "Al 1.858", "Al 1.948"], "bond_angles_degrees": [93.9, 132.0, 133.3], "iao_charge": -0.89}], "distances_between_its_neighbours_angstrom": [2.78, 3.29, 3.39]}, "band_edges_eV": {"HSE06": {"orthorhombic HfO₂": {"valence": 0.0, "conduction": 6.03}, "amorphous Al₂O₃": {"valence": 0.35, "conduction": 5.79}}, "HISS": {"orthorhombic HfO₂": {"valence": 0.0, "conduction": 6.91}, "amorphous Al₂O₃": {"valence": 0.35, "conduction": 6.85}}, "TASK": {"orthorhombic HfO₂": {"valence": 0.0, "conduction": 5.81}, "amorphous Al₂O₃": {"valence": 0.45, "conduction": 6.56}}, "r²SCAN": {"orthorhombic HfO₂": {"valence": 0.0, "conduction": 4.89}, "amorphous Al₂O₃": {"valence": 0.41, "conduction": 4.78}}, "G₀W₀ from HSE06, in the bulk crystal, on HSE06's scale, with no like correction to the defect's levels": {"known_error": "G₀W₀'s edges aren't shown to be better than the hybrids'. It has no vertex terms or vibrations, its gap of Si is 1.41 eV, or 26% over the 1.12 measured at room temperature, and a start from r²SCAN made seven crystals' gaps 6 to 15% narrower.", "orthorhombic HfO₂": {"valence": -0.82, "conduction": 6.08}}}, "lowest held charges as the Fermi level rises through the gap of orthorhombic HfO₂": {"HSE06": ["+2", "0"], "HISS": ["+2", "0"], "TASK": ["+2", "+1", "0"], "r²SCAN": ["+2", "+1", "0"]}, "charge_transition_levels": [{"charges": "+2/+1", "eV": {"HSE06": 3.42, "HISS": 4.1, "TASK": 2.64, "r²SCAN": 2.45}, "against orthorhombic HfO₂": {"in the gap": ["HSE06", "HISS", "TASK", "r²SCAN"]}, "in_HSE06": {"both_charges_can_be_the_lowest": false, "mass_weighted_distortion_angstrom_root_u": 10.5, "note": "The two charges differ in their bonds, so the distortion and any relaxation energy include that rebonding, which may have a barrier.", "from the edges of orthorhombic HfO₂, eV": {"over_valence": 3.42, "under_conduction": 2.61}, "from the edges of amorphous Al₂O₃, eV": {"over_valence": 3.06, "under_conduction": 2.38}, "at the fixed atoms of charge +1": {"vertical_level_eV": 1.02, "relaxation_energy_eV": 2.4}, "eV in a cell of twice the area": 3.42}}, {"charges": "+2/0", "eV": {"HSE06": 3.33, "HISS": 4.05, "TASK": 2.73, "r²SCAN": 2.49}, "against orthorhombic HfO₂": {"in the gap": ["HSE06", "HISS", "TASK", "r²SCAN"]}, "in_HSE06": {"both_charges_can_be_the_lowest": true, "mass_weighted_distortion_angstrom_root_u": 12.3, "note": "The two charges differ in their bonds, so the distortion and any relaxation energy include that rebonding, which may have a barrier.", "from the edges of orthorhombic HfO₂, eV": {"over_valence": 3.33, "under_conduction": 2.7}, "from the edges of amorphous Al₂O₃, eV": {"over_valence": 2.98, "under_conduction": 2.46}, "eV in a cell of twice the area": 3.32}}, {"charges": "+1/0", "eV": {"HSE06": 3.24, "HISS": 3.99, "TASK": 2.81, "r²SCAN": 2.53}, "against orthorhombic HfO₂": {"in the gap": ["HSE06", "HISS", "TASK", "r²SCAN"]}, "in_HSE06": {"both_charges_can_be_the_lowest": false, "mass_weighted_distortion_angstrom_root_u": 4.5, "note": "The two charges differ in their bonds, so the distortion and any relaxation energy include that rebonding, which may have a barrier.", "from the edges of orthorhombic HfO₂, eV": {"over_valence": 3.24, "under_conduction": 2.79}, "from the edges of amorphous Al₂O₃, eV": {"over_valence": 2.89, "under_conduction": 2.55}, "at the fixed atoms of charge +1": {"vertical_level_eV": 4.84, "relaxation_energy_eV": 1.6}, "at the fixed atoms of charge 0": {"vertical_level_eV": 1.03, "relaxation_energy_eV": 2.22}, "eV in a cell of twice the area": 3.23}}], "U = E(q+1) + E(q−1) − 2E(q), in eV, by q": {"+1": {"HSE06": -0.17, "HISS": -0.11, "TASK": 0.18, "r²SCAN": 0.08}}, "charge_states": [{"charge": "+2", "formation_energy_eV": {"HSE06": -0.25, "HISS": -1.2, "r²SCAN": 1.73}, "in_HSE06": {"net_spin_moment_mu_B": 0, "atoms": [{"atom": "Al159", "bonds_angstrom": {"O268": 1.705, "O232": 1.777, "O215": 1.838, "O225": 1.89, "O229": 2.209}, "iao_charge": 1.37, "iao_charge_in_the_clean_stack": 1.38}, {"atom": "Al187", "bonds_angstrom": {"O205": 1.717, "O218": 1.754, "O241": 1.778, "O219": 1.792}, "bond_angles_degrees": [89.0, 92.0, 112.2, 112.6, 115.1, 129.7], "iao_charge": 1.38, "iao_charge_in_the_clean_stack": 1.34}, {"atom": "Al204", "bonds_angstrom": {"O257": 1.817, "O244": 1.836, "O214": 1.882, "O269": 1.942, "O205": 2.093}, "iao_charge": 1.35, "iao_charge_in_the_clean_stack": 1.3}, {"atom": "Hf4", "bonds_angstrom": {"O126": 1.967, "O118": 1.988, "O216": 2.035, "O273": 2.074, "O105": 2.279, "O93": 2.461, "O281": 2.721}, "iao_charge": 1.59, "iao_charge_in_the_clean_stack": 1.61}, {"atom": "O225", "bonds_angstrom": {"Al181": 1.771, "Al182": 1.821, "Al159": 1.89}, "bond_angles_degrees": [84.2, 125.0, 149.6], "iao_charge": -0.89, "iao_charge_in_the_clean_stack": -0.89}], "distances_across_the_defect_angstrom": {"Al187–Al204": 3.31, "Al159–Al204": 4.9, "Al159–Al187": 5.05}, "new_bonds_angstrom": {"Hf4–O93": 2.46, "Al159–O225": 1.89, "Al159–O229": 2.21}, "broken_bonds_angstrom": {"Hf4–O225": 3.27}, "largest_move_of_a_host_atom_angstrom": {"within 5 Å": 1.44, "beyond": 0.38}, "included_correction_for_periodic_images_eV": 0.24, "near_atoms_angstrom": {"Al204": [-0.06, 2.13, 0.6], "O244": [-1.72, 1.43, 0.23], "Al187": [-0.2, 0.43, -2.23], "O205": [-0.01, 1.96, -1.48], "O258": [2.62, -0.42, 0.37], "O218": [1.3, -0.46, -2.34], "O241": [-1.87, -0.17, -2.12], "O214": [1.82, 2.13, 0.6], "Al185": [-2.82, 0.37, -0.68], "O215": [-0.74, -1.15, 2.73], "O232": [-1.48, -2.65, 0.58], "O269": [-0.05, 1.81, 2.52], "O268": [1.37, -2.64, 1.08], "Al184": [2.81, -0.53, -1.38], "Al159": [-0.18, -2.63, 1.79], "Al174": [3.15, 1.09, 1.04], "Al193": [-0.98, 0.51, 3.34], "O257": [0.15, 3.93, 0.48], "O219": [-0.28, 0.46, -4.02], "Al181": [-1.56, -2.34, 3.8], "O229": [-0.21, -4.74, 1.14], "O225": [-0.32, -3.56, 3.43], "O216": [-1.65, -2.09, 5.48], "Al182": [0.48, -5.15, 3.81], "O281": [-3.34, -4.24, 4.98], "Hf4": [-1.2, -3.74, 6.58], "O273": [-1.18, -5.46, 5.41], "O126": [0.71, -3.49, 6.97], "O105": [-1.51, -1.98, 7.99], "O118": [-2.77, -4.23, 7.7], "O93": [-0.56, -5.56, 8.11]}}, "change of HSE06's formation energy in a cell of twice the area, eV": 0.01, "higher_forms_without_the_electronic_search": {"r²SCAN": [{"eV_higher": 0.34, "net_spin_moment_mu_B": 0, "new_bonds_angstrom": {"Al155–O265": 1.85, "Al158–O238": 2.0, "Al159–O218": 1.85, "Al159–O277": 1.79, "Al162–O215": 1.84, "Al169–O248": 1.94, "Al190–O263": 2.01}, "broken_bonds_angstrom": {"Hf49–O265": 3.13, "Al152–O231": 2.3, "Al155–O218": 3.49, "Al159–O215": 3.71, "Al162–O248": 2.76, "Al169–O277": 3.09}}, {"eV_higher": 0.4, "net_spin_moment_mu_B": 0, "new_bonds_angstrom": {"Al159–O229": 1.95, "Al190–O263": 2.08, "Al191–O245": 2.06}}]}}, {"charge": "+1", "formation_energy_eV": {"HSE06": 3.17, "HISS": 2.91, "r²SCAN": 4.18}, "in_HSE06": {"net_spin_moment_mu_B": 1, "atoms": [{"atom": "Al159", "bonds_angstrom": {"O268": 1.735, "O232": 1.781, "O215": 1.814}, "bond_angles_degrees": [100.8, 107.7, 110.7], "iao_charge": 1.07, "iao_charge_in_the_clean_stack": 1.38}, {"atom": "Al187", "bonds_angstrom": {"O205": 1.728, "O218": 1.76, "O241": 1.786, "O219": 1.83}, "bond_angles_degrees": [87.1, 89.2, 111.5, 112.5, 113.0, 132.4], "iao_charge": 1.3, "iao_charge_in_the_clean_stack": 1.34}, {"atom": "Al204", "bonds_angstrom": {"O257": 1.834, "O244": 1.851, "O214": 1.895, "O269": 1.965, "O205": 2.047}, "iao_charge": 1.28, "iao_charge_in_the_clean_stack": 1.3}], "distances_across_the_defect_angstrom": {"Al187–Al204": 3.2, "Al159–Al204": 3.64, "Al159–Al187": 3.66}, "largest_move_of_a_host_atom_angstrom": {"within 5 Å": 0.35, "beyond": 0.11}, "hirshfeld_spins": {"Al159": 0.45, "Al187": 0.1, "Al204": 0.09}, "hyperfine_couplings_MHz": [{"atom": "Al159", "isotope": "Al-27", "isotropic": 726.4, "principal_values": [691.8, 691.9, 795.4]}, {"atom": "O215", "isotope": "O-17", "isotropic": -47.9, "principal_values": [-57.3, -43.4, -42.9]}, {"atom": "O232", "isotope": "O-17", "isotropic": -45.4, "principal_values": [-55.9, -40.3, -40.0]}, {"atom": "O244", "isotope": "O-17", "isotropic": -33.8, "principal_values": [-43.6, -29.0, -28.9]}], "localised_orbitals": [{"eV": 1.86, "spin": "up", "filling": 1.0, "share_on_the_near_atoms": 0.94, "largest_shares": {"Al159": 0.46, "Al187": 0.07}}, {"eV": 4.4, "spin": "down", "filling": 0.0, "share_on_the_near_atoms": 0.89, "largest_shares": {"Al159": 0.36, "Al187": 0.09, "Al204": 0.08, "O244": 0.06}}], "included_correction_for_periodic_images_eV": 0.1, "near_atoms_angstrom": {"Al159": [-0.07, -1.51, 0.97], "Al204": [-0.07, 2.11, 0.56], "Al187": [-0.23, 0.41, -2.15], "O244": [-1.79, 1.53, 0.21], "O205": [-0.02, 1.99, -1.48], "O258": [2.61, -0.39, 0.39], "O218": [1.29, -0.46, -2.33], "O241": [-1.93, -0.13, -2.11], "O214": [1.82, 2.18, 0.59], "O215": [-0.6, -1.05, 2.64], "O232": [-1.45, -2.49, 0.44], "Al185": [-2.86, 0.44, -0.7], "O268": [1.32, -2.55, 1.03], "O269": [-0.08, 1.85, 2.51], "Al184": [2.79, -0.5, -1.37], "Al174": [3.13, 1.12, 1.05], "Al193": [-0.98, 0.56, 3.36], "O257": [0.11, 3.93, 0.52], "O219": [-0.31, 0.46, -3.98]}}, "change of HSE06's formation energy in a cell of twice the area, eV": 0.01, "higher_forms_without_the_electronic_search": {"r²SCAN": [{"eV_higher": 1.52, "net_spin_moment_mu_B": 1, "new_bonds_angstrom": {"Hf4–O93": 2.5, "Al159–O225": 1.94}, "broken_bonds_angstrom": {"Hf4–O225": 3.31}}]}}, {"charge": "0", "formation_energy_eV": {"HSE06": 6.41, "HISS": 6.9, "r²SCAN": 6.71}, "in_HSE06": {"net_spin_moment_mu_B": 0, "atoms": [{"atom": "Al159", "bonds_angstrom": {"O268": 1.781, "O232": 1.818, "O215": 1.894, "Al187": 2.778}, "bond_angles_degrees": [95.3, 98.7, 103.3, 103.3, 117.9, 131.5], "iao_charge": 0.92, "iao_charge_in_the_clean_stack": 1.38}, {"atom": "Al187", "bonds_angstrom": {"O205": 1.785, "O218": 1.791, "O241": 1.836, "Al159": 2.778}, "bond_angles_degrees": [98.6, 101.3, 105.0, 106.5, 119.6, 127.1], "iao_charge": 1.0, "iao_charge_in_the_clean_stack": 1.34}, {"atom": "Al204", "bonds_angstrom": {"O257": 1.851, "O244": 1.876, "O214": 1.919, "O205": 1.966, "O269": 1.971}, "iao_charge": 1.26, "iao_charge_in_the_clean_stack": 1.3}, {"atom": "O219", "bonds_angstrom": {"Al155": 1.803, "Al188": 1.911, "Al196": 1.921}, "bond_angles_degrees": [93.2, 122.4, 133.3], "iao_charge": -0.89, "iao_charge_in_the_clean_stack": -0.87}], "distances_across_the_defect_angstrom": {"Al159–Al187": 2.78, "Al187–Al204": 2.84, "Al159–Al204": 3.49}, "new_bonds_angstrom": {"Al159–Al187": 2.78}, "broken_bonds_angstrom": {"Al187–O219": 2.54}, "largest_move_of_a_host_atom_angstrom": {"within 5 Å": 0.34, "beyond": 0.11}, "localised_orbitals": [{"eV": 1.78, "spin": "both", "filling": 1.0, "share_on_the_near_atoms": 0.94, "largest_shares": {"Al159": 0.33, "Al187": 0.25}}], "included_correction_for_periodic_images_eV": 0.0, "near_atoms_angstrom": {"Al187": [-0.19, 0.13, -1.52], "Al159": [-0.08, -1.41, 0.79], "Al204": [-0.07, 2.07, 0.55], "O205": [-0.01, 1.9, -1.41], "O244": [-1.85, 1.55, 0.24], "O218": [1.29, -0.48, -2.32], "O258": [2.65, -0.39, 0.37], "O241": [-1.92, -0.14, -2.06], "O215": [-0.61, -1.04, 2.57], "O214": [1.84, 2.17, 0.62], "O232": [-1.47, -2.53, 0.44], "O268": [1.3, -2.52, 0.99], "Al185": [-2.9, 0.45, -0.69], "O269": [-0.09, 1.85, 2.51], "Al184": [2.81, -0.51, -1.39], "Al174": [3.15, 1.11, 1.05], "Al193": [-0.98, 0.54, 3.33], "O257": [0.11, 3.91, 0.53], "O219": [-0.37, 0.43, -4.04], "Al155": [1.31, -0.2, -4.08], "Al196": [-2.1, -0.4, -3.9], "Al188": [-1.0, 1.76, -5.27]}}, "change of HSE06's formation energy in a cell of twice the area, eV": 0.0}], "to_add_to_HSE06's_formation_energies_eV": {"with O from amorphous Al₂O₃ that is in equilibrium with the element Al": -5.0}, "agreement_of_the_functionals": {"formation_energies_of_one_sign": "2 of 3"}, "run_times": ["r²SCAN relaxation in our DFT code, 12 runs (284 to 285 atoms): 126 to 2,227 s each on 16 vCPUs (AMD EPYC, AMD EPYC 9755, Intel Xeon, Intel Xeon 6975P-C).", "search of the defect's forms with the learned potential PET-MAD, 2 runs (284 atoms): 348 to 507 s each on 16 vCPUs (AMD EPYC).", "r²SCAN single point with a search for lower states in our DFT code, 4 runs (284 to 285 atoms): 285 to 1,502 s each on 16 vCPUs (AMD EPYC, Intel Xeon).", "r²SCAN rough single points on the proposed forms in our DFT code, 5 runs (284 atoms): 88 to 302 s each on 16 vCPUs (AMD EPYC, AMD EPYC 9755, Intel Xeon, Intel Xeon 6975P-C).", "relaxations with a learned potential, and not DFT, 6 runs (284 atoms): 9 to 14 s each on one shared H100.", "r²SCAN single point with a search for lower states in our DFT code (284 atoms): 18 s on one H100.", "HSE06 relaxation in our DFT code (285 atoms): 463 s on 32 vCPUs (AMD EPYC).", "HSE06 single point with a search for lower states in our DFT code (285 atoms): 61 s on one H200.", "HSE06 relaxation in our DFT code, 7 runs (284 to 570 atoms): 21 to 120 s each on one H100.", "HSE06 single point with a search for lower states in our DFT code, 6 runs (284 atoms): 52 to 64 s each on one H100.", "HISS single point with a search for lower states in our DFT code, 3 runs (284 atoms): 70 to 76 s each on one H100.", "HISS single point with a search for lower states in our DFT code (285 atoms): 80 s on one H200.", "TASK single point with a search for lower states in our DFT code, 3 runs (284 atoms): 18 to 28 s each on one H100.", "TASK single point with a search for lower states in our DFT code (285 atoms): 379 s on 16 vCPUs (AMD EPYC).", "r²SCAN relaxation in our DFT code (285 atoms): 14 s on one H100."]}